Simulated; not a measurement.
{"formula": "KNiF3", "space_group": "Pm-3m", "property": "relaxed structure and ground state", "method": {"name": "PBE0", "program": "dft", "in_general": "The crystal is relaxed with density functional theory in a plane-wave PAW code, using PBE0, a hybrid functional with a quarter of exact exchange, with spin. DFT starts from a learned potential's guess (PET-MAD or PET-OMat) where that lies near the starting structure, and from the starting structure too where the guess goes far. A few collinear magnetic orders are tried wherever a moment survives, and the relaxation keeps the starting symmetry unless such an order lowers it. All this is at 0 K, for perfectly ordered crystals, without zero-point energy, spin–orbit coupling, a Hubbard U or long-range dispersion forces. Here r²SCAN relaxes each crystal first and searches its magnetic orders. PBE0 then relaxes it again on a coarser k-mesh, and its energy is corrected to the usual mesh by the change that r²SCAN shows between the two. In HSE06, where we tested it, that leaves an error of about 2 meV per atom in an insulator, and up to 20 in a metal. Where both functionals give a crystal no moments and a gap of over 0.15 eV, and r²SCAN shows that the coarser mesh displaces its structure, that is corrected in the same way.", "caveats": ["Elemental Ni's magnetic order and energy are in doubt, since its d orbitals have several states. In our tests in HSE06, a ferromagnet of lower symmetry lay 0.05 eV per atom below the cubic one that was compared."]}, "notes": ["Elemental Ni's magnetic order and energy are in doubt, since its d orbitals have several states. In our tests in HSE06, a ferromagnet of lower symmetry lay 0.05 eV per atom below the cubic one that was compared."], "structure": {"cell": {"a": 4.028}, "sites": [["K", "1a", 0, 0, 0], ["Ni", "1b", 0.5, 0.5, 0.5], ["F", "3c", 0, 0.5, 0.5]], "relaxed_in": "PBE0", "starting_structure": "a measured one from the Crystallography Open Database", "before_relaxation": {"space_group": "Pm-3m", "cell": {"a": 4}, "sites": [["K", "1a", 0, 0, 0], ["Ni", "1b", 0.5, 0.5, 0.5], ["F", "3c", 0, 0.5, 0.5]]}}, "values": {"volume_Å3_per_atom": 13.07, "density_g_per_cm3": 3.93, "formation_energy_eV_per_atom": -2.713, "band_gap_eV": 7.0, "least_direct_gap_eV": 7.0, "magnetic_order": "antiferromagnetic", "net_spin_moment_μB_per_formula_unit": 0.0, "largest_atomic_spin_moment_μB": 1.75}, "measured": ["Measured at an unlisted temperature: a = 4.000 Å (Wyckoff, The Structure of Crystals, second edition, 1931; COD 5910032). Cells that old were often given in kX units, and so may be 0.2% too short. The relaxed volume is 2.1% larger."], "notes_on_the_results": {"notes": ["Relaxed KNiF₃: space group Pm-3m, 5 atoms in the primitive cell, 13.07 Å³ per atom, 3.93 g/cm³", "Neighbours: K has 12 F at 2.85 Å [KF₁₂ cuboctahedron]. Ni has 6 F at 2.01 Å [NiF₆ octahedron]. F has 2 Ni at 2.01 Å (180° apart) and 4 K at 2.85 Å. The shortest K–Ni distance is 3.49 Å.", "Formation energy: −2.713 eV per atom, from bcc K (space group Im-3m), fcc Ni (space group Fm-3m, antiferromagnetic in the lowest state that our search found in PBE0, unlike the real metal) and F₂ molecules.", "Magnetism: antiferromagnetic, with no net moment. Spins are opposed in all of the Ni–Ni pairs at 4.03 Å and in none at 5.70 Å. The spins form alternating (111) layers, 2.3 Å apart. The pairs that F bridges at over 140° are Ni–F–Ni at 4.03 Å (180°), all opposed. The moments within atomic spheres, whose radii are about 0.4 of each atom's shortest bond and so grow with it, are Ni ±1.75 μB. r²SCAN searched the magnetic orders from five collinear starts, and its best with opposed spins was then relaxed in PBE0, as were parallel spins. In PBE0 it lies 67 meV per Ni below them. In r²SCAN itself, the best order with opposed spins lies 113 meV per Ni below parallel spins.", "r²SCAN had relaxed the crystal to 12.88 Å³ per atom.", "Band gap (PBE0): 7.00 eV, direct. That is in the zone of the magnetic cell, which is twice as large as the crystal's primitive cell and folds its bands. On this structure r²SCAN's gap is 3.23 eV, and its least direct gap is 3.24 eV."]}, "run_times": {"this_calculation": ["r²SCAN single point, 14 runs: from 3 s (5 atoms, 5×5×5 k-mesh, light settings) to 9 s (10 atoms, 7×7×7 k-mesh, spin-polarised) on 4 vCPUs, summing to 70 s.", "r²SCAN relaxation (5 atoms, 128 k-points, spin-polarised, 5 steps): 5 s on 4 vCPUs (AMD EPYC).", "PBE0 single point, 3 runs (spin-polarised): from 5 s (5 atoms, 54 k-points) to 8 s (10 atoms, 4×4×4 k-mesh) on 16 vCPUs (AMD EPYC), summing to 20 s.", "PBEsol+U single point, 2 runs (spin-polarised): 4 s (10 atoms, 3×3×3 k-mesh) and 5 s (5 atoms, 54 k-points) on 4 vCPUs.", "PBE0 single point, 2 runs (spin-polarised): 13 s (5 atoms, 54 k-points) and 17 s (10 atoms, 3×3×3 k-mesh) on 16 vCPUs.", "PBE0 relaxation, 2 runs (spin-polarised, 4 steps): 9 s (5 atoms, 54 k-points) and 18 s (10 atoms, 3×3×3 k-mesh) on 16 vCPUs.", "r²SCAN single point with band energies, 2 runs (10 atoms, 7×7×7 k-mesh, spin-polarised): 5 s (bands at 6 k-points) and 7 s (bands at 33 k-points) on 4 vCPUs (AMD EPYC).", "Together these used 27 vCPU-minutes."]}}